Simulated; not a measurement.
{"series": "Core levels after adsorption of Ru(dmbd)(CO)3 on the close-packed faces of bare metals", "what_changes": "the metal", "about": "These values are gathered from the members' own records, and the series may have further members that aren't given here. A pair of members is compared in the methods that have both. The methods disagree on it if two put it in opposite orders, each by more than any stated margin, and it's otherwise too close to tell if one is within that margin. Signs are counted likewise. A percentage is null where the mean size is within the margin. Agreement between methods doesn't show that they're right.", "quantities": [{"quantity": "Ru 3d5/2 binding energy from the Fermi level, in eV", "methods_and_checks": ["Plane-wave PAW DFT in VASP 6.6.1, as the difference of total energies with and without a core hole, corrected on a surface for the hole's periodic images. Each functional takes the same structure, which r²SCAN+rVV10 in our DFT code relaxed, mostly from a learned potential's proposal. Each element's binding energies are tied to one measured line, so the functionals' agreement on their size shows little, and it's their changes between members that test them. The runs have a frozen core, and on our test molecules r²SCAN's 2p shifts of Al, Si, P and S were on average 6 to 7% larger than all-electron PySCF's, by up to 0.6 eV, and some metals' were off by as large a share or more. A small shift whose initial- and final-state parts nearly cancel can be off by a larger one. A member with unlike atoms of an element gives the sort that its note names. Unless the quantity names an element, that atom can be of another element from one member to the next, as the one that binds comes first. Outside metals each face has its own zero, its vacuum level, so a change of binding energy between faces includes that of their potentials, and spectra wouldn't show it as it stands. Members can differ in their site and coverage, and their own records have the known errors."], "members": [{"member": "bare Mo(110)", "note": "3d5/2 of Ru in Ru(dmbd)(CO)3, bonded to 7 C, and to Mo of the surface; its sort is unchecked against measurements", "r²SCAN": 280.68, "RPBE": 280.65, "PBEsol": 280.58}, {"member": "bare Ru(0001)", "note": "3d5/2 of Ru in Ru(dmbd)(CO)3, bonded to 7 C, and to 3 Ru of the surface; its sort is unchecked against measurements", "r²SCAN": 280.61, "RPBE": 280.59, "PBEsol": 280.51}, {"member": "bare W(110)", "note": "3d5/2 of Ru in Ru(dmbd)(CO)3, bonded to 7 C, and to W of the surface; its sort is unchecked against measurements", "r²SCAN": 280.78, "RPBE": 280.72, "PBEsol": 280.65}], "agreement": {"margin": 0.1, "all methods": {"on_each_member's_sign": {"agree": 3, "disagree": 0}, "on_each_pair's_order": {"agree": 1, "disagree": 0, "too_close_to_tell": 2}}, "RPBE against r²SCAN": {"on_each_member's_sign": {"agree": 3, "disagree": 0}, "on_each_pair's_order": {"agree": 1, "disagree": 0, "too_close_to_tell": 2}, "mean_difference": -0.0367, "mean_absolute_difference_as_percent_of_the_mean_size": 0.0, "mean_absolute_difference_in_changes_between_members_as_percent_of_their_mean_size": 23.5}, "PBEsol against r²SCAN": {"on_each_member's_sign": {"agree": 3, "disagree": 0}, "on_each_pair's_order": {"agree": 1, "disagree": 0, "too_close_to_tell": 2}, "mean_difference": -0.11, "mean_absolute_difference_as_percent_of_the_mean_size": 0.0, "mean_absolute_difference_in_changes_between_members_as_percent_of_their_mean_size": 17.6}}}, {"quantity": "shift from free Ru(dmbd)(CO)3's Ru bonded to 7 C, in eV", "methods_and_checks": ["Plane-wave PAW DFT in VASP 6.6.1, as the difference of total energies with and without a core hole, corrected on a surface for the hole's periodic images. Each functional takes the same structure, which r²SCAN+rVV10 in our DFT code relaxed, mostly from a learned potential's proposal. Each element's binding energies are tied to one measured line, so the functionals' agreement on their size shows little, and it's their changes between members that test them. The runs have a frozen core, and on our test molecules r²SCAN's 2p shifts of Al, Si, P and S were on average 6 to 7% larger than all-electron PySCF's, by up to 0.6 eV, and some metals' were off by as large a share or more. A small shift whose initial- and final-state parts nearly cancel can be off by a larger one. A member with unlike atoms of an element gives the sort that its note names. Unless the quantity names an element, that atom can be of another element from one member to the next, as the one that binds comes first. Outside metals each face has its own zero, its vacuum level, so a change of binding energy between faces includes that of their potentials, and spectra wouldn't show it as it stands. Members can differ in their site and coverage, and their own records have the known errors."], "members": [{"member": "bare Mo(110)", "note": "3d5/2 of Ru in Ru(dmbd)(CO)3, bonded to 7 C, and to Mo of the surface; counted from free Ru(dmbd)(CO)3's Ru bonded to 7 C; its sort is unchecked against measurements", "r²SCAN": -2.09, "RPBE": -2.11, "PBEsol": -1.9}, {"member": "bare Ru(0001)", "note": "3d5/2 of Ru in Ru(dmbd)(CO)3, bonded to 7 C, and to 3 Ru of the surface; counted from free Ru(dmbd)(CO)3's Ru bonded to 7 C; its sort is unchecked against measurements", "r²SCAN": -1.75, "RPBE": -1.75, "PBEsol": -1.54}, {"member": "bare W(110)", "note": "3d5/2 of Ru in Ru(dmbd)(CO)3, bonded to 7 C, and to W of the surface; counted from free Ru(dmbd)(CO)3's Ru bonded to 7 C; its sort is unchecked against measurements", "r²SCAN": -1.71, "RPBE": -1.8, "PBEsol": -1.65}], "agreement": {"margin": 0.1, "all methods": {"on_each_member's_sign": {"agree": 3, "disagree": 0}, "on_each_pair's_order": {"agree": 2, "disagree": 0, "too_close_to_tell": 1}}, "RPBE against r²SCAN": {"on_each_member's_sign": {"agree": 3, "disagree": 0}, "on_each_pair's_order": {"agree": 2, "disagree": 0, "too_close_to_tell": 1}, "mean_difference": -0.0367, "mean_absolute_difference_as_percent_of_the_mean_size": 2.0, "mean_absolute_difference_in_changes_between_members_as_percent_of_their_mean_size": 23.7}, "PBEsol against r²SCAN": {"on_each_member's_sign": {"agree": 3, "disagree": 0}, "on_each_pair's_order": {"agree": 2, "disagree": 0, "too_close_to_tell": 1}, "mean_difference": 0.153, "mean_absolute_difference_as_percent_of_the_mean_size": 8.3, "mean_absolute_difference_in_changes_between_members_as_percent_of_their_mean_size": 39.5}}}, {"quantity": "O 1s binding energy from the Fermi level, in eV", "methods_and_checks": ["Plane-wave PAW DFT in VASP 6.6.1, as the difference of total energies with and without a core hole, corrected on a surface for the hole's periodic images. Each functional takes the same structure, which r²SCAN+rVV10 in our DFT code relaxed, mostly from a learned potential's proposal. Each element's binding energies are tied to one measured line, so the functionals' agreement on their size shows little, and it's their changes between members that test them. The runs have a frozen core, and on our test molecules r²SCAN's 2p shifts of Al, Si, P and S were on average 6 to 7% larger than all-electron PySCF's, by up to 0.6 eV, and some metals' were off by as large a share or more. A small shift whose initial- and final-state parts nearly cancel can be off by a larger one. A member with unlike atoms of an element gives the sort that its note names. Unless the quantity names an element, that atom can be of another element from one member to the next, as the one that binds comes first. Outside metals each face has its own zero, its vacuum level, so a change of binding energy between faces includes that of their potentials, and spectra wouldn't show it as it stands. Members can differ in their site and coverage, and their own records have the known errors."], "members": [{"member": "bare Mo(110)", "note": "1s of O in Ru(dmbd)(CO)3, bonded to C, and to 2 Mo of the surface; its sort is unchecked against measurements", "r²SCAN": 531.32, "RPBE": 531.36, "PBEsol": 531.54}, {"member": "bare Ru(0001)", "note": "1s of O in Ru(dmbd)(CO)3, bonded to C, and to Ru of the surface; its sort is unchecked against measurements", "r²SCAN": 530.9, "RPBE": 530.9, "PBEsol": 531.06}, {"member": "bare W(110)", "note": "1s of O in Ru(dmbd)(CO)3, bonded to C, and to 2 W of the surface; its sort is unchecked against measurements", "r²SCAN": 531.38, "RPBE": 531.43, "PBEsol": 531.61}], "agreement": {"margin": 0.1, "all methods": {"on_each_member's_sign": {"agree": 3, "disagree": 0}, "on_each_pair's_order": {"agree": 2, "disagree": 0, "too_close_to_tell": 1}}, "RPBE against r²SCAN": {"on_each_member's_sign": {"agree": 3, "disagree": 0}, "on_each_pair's_order": {"agree": 2, "disagree": 0, "too_close_to_tell": 1}, "mean_difference": 0.03, "mean_absolute_difference_as_percent_of_the_mean_size": 0.0, "mean_absolute_difference_in_changes_between_members_as_percent_of_their_mean_size": 10.4}, "PBEsol against r²SCAN": {"on_each_member's_sign": {"agree": 3, "disagree": 0}, "on_each_pair's_order": {"agree": 2, "disagree": 0, "too_close_to_tell": 1}, "mean_difference": 0.203, "mean_absolute_difference_as_percent_of_the_mean_size": 0.0, "mean_absolute_difference_in_changes_between_members_as_percent_of_their_mean_size": 14.6}}}, {"quantity": "shift from free Ru(dmbd)(CO)3's O bonded to C, in eV", "methods_and_checks": ["Plane-wave PAW DFT in VASP 6.6.1, as the difference of total energies with and without a core hole, corrected on a surface for the hole's periodic images. Each functional takes the same structure, which r²SCAN+rVV10 in our DFT code relaxed, mostly from a learned potential's proposal. Each element's binding energies are tied to one measured line, so the functionals' agreement on their size shows little, and it's their changes between members that test them. The runs have a frozen core, and on our test molecules r²SCAN's 2p shifts of Al, Si, P and S were on average 6 to 7% larger than all-electron PySCF's, by up to 0.6 eV, and some metals' were off by as large a share or more. A small shift whose initial- and final-state parts nearly cancel can be off by a larger one. A member with unlike atoms of an element gives the sort that its note names. Unless the quantity names an element, that atom can be of another element from one member to the next, as the one that binds comes first. Outside metals each face has its own zero, its vacuum level, so a change of binding energy between faces includes that of their potentials, and spectra wouldn't show it as it stands. Members can differ in their site and coverage, and their own records have the known errors."], "members": [{"member": "bare Mo(110)", "note": "1s of O in Ru(dmbd)(CO)3, bonded to C, and to 2 Mo of the surface; counted from free Ru(dmbd)(CO)3's O bonded to C; its sort is unchecked against measurements", "r²SCAN": -3.21, "RPBE": -3.17, "PBEsol": -2.89}, {"member": "bare Ru(0001)", "note": "1s of O in Ru(dmbd)(CO)3, bonded to C, and to Ru of the surface; counted from free Ru(dmbd)(CO)3's O bonded to C; its sort is unchecked against measurements", "r²SCAN": -3.22, "RPBE": -3.21, "PBEsol": -2.95}, {"member": "bare W(110)", "note": "1s of O in Ru(dmbd)(CO)3, bonded to C, and to 2 W of the surface; counted from free Ru(dmbd)(CO)3's O bonded to C; its sort is unchecked against measurements", "r²SCAN": -2.87, "RPBE": -2.86, "PBEsol": -2.65}], "agreement": {"margin": 0.1, "all methods": {"on_each_member's_sign": {"agree": 3, "disagree": 0}, "on_each_pair's_order": {"agree": 2, "disagree": 0, "too_close_to_tell": 1}}, "RPBE against r²SCAN": {"on_each_member's_sign": {"agree": 3, "disagree": 0}, "on_each_pair's_order": {"agree": 2, "disagree": 0, "too_close_to_tell": 1}, "mean_difference": 0.02, "mean_absolute_difference_as_percent_of_the_mean_size": 0.6, "mean_absolute_difference_in_changes_between_members_as_percent_of_their_mean_size": 8.6}, "PBEsol against r²SCAN": {"on_each_member's_sign": {"agree": 3, "disagree": 0}, "on_each_pair's_order": {"agree": 2, "disagree": 0, "too_close_to_tell": 1}, "mean_difference": 0.27, "mean_absolute_difference_as_percent_of_the_mean_size": 8.7, "mean_absolute_difference_in_changes_between_members_as_percent_of_their_mean_size": 28.6}}}, {"quantity": "C 1s binding energy from the Fermi level, in eV", "methods_and_checks": ["Plane-wave PAW DFT in VASP 6.6.1, as the difference of total energies with and without a core hole, corrected on a surface for the hole's periodic images. Each functional takes the same structure, which r²SCAN+rVV10 in our DFT code relaxed, mostly from a learned potential's proposal. Each element's binding energies are tied to one measured line, so the functionals' agreement on their size shows little, and it's their changes between members that test them. The runs have a frozen core, and on our test molecules r²SCAN's 2p shifts of Al, Si, P and S were on average 6 to 7% larger than all-electron PySCF's, by up to 0.6 eV, and some metals' were off by as large a share or more. A small shift whose initial- and final-state parts nearly cancel can be off by a larger one. A member with unlike atoms of an element gives the sort that its note names. Unless the quantity names an element, that atom can be of another element from one member to the next, as the one that binds comes first. Outside metals each face has its own zero, its vacuum level, so a change of binding energy between faces includes that of their potentials, and spectra wouldn't show it as it stands. Members can differ in their site and coverage, and their own records have the known errors."], "members": [{"member": "bare Mo(110)", "note": "1s of C in Ru(dmbd)(CO)3, bonded to O and Ru, and to 3 Mo of the surface; its sort is unchecked against measurements", "r²SCAN": 284.7, "RPBE": 284.77, "PBEsol": 284.98}, {"member": "bare Ru(0001)", "note": "1s of C in Ru(dmbd)(CO)3, bonded to O and Ru, and to 3 Ru of the surface; its sort is unchecked against measurements", "r²SCAN": 285.35, "RPBE": 285.35, "PBEsol": 285.55}, {"member": "bare W(110)", "note": "1s of C in Ru(dmbd)(CO)3, bonded to O and Ru, and to 3 W of the surface; its sort is unchecked against measurements", "r²SCAN": 284.73, "RPBE": 284.79, "PBEsol": 285.01}], "agreement": {"margin": 0.1, "all methods": {"on_each_member's_sign": {"agree": 3, "disagree": 0}, "on_each_pair's_order": {"agree": 2, "disagree": 0, "too_close_to_tell": 1}}, "RPBE against r²SCAN": {"on_each_member's_sign": {"agree": 3, "disagree": 0}, "on_each_pair's_order": {"agree": 2, "disagree": 0, "too_close_to_tell": 1}, "mean_difference": 0.0433, "mean_absolute_difference_as_percent_of_the_mean_size": 0.0, "mean_absolute_difference_in_changes_between_members_as_percent_of_their_mean_size": 10.8}, "PBEsol against r²SCAN": {"on_each_member's_sign": {"agree": 3, "disagree": 0}, "on_each_pair's_order": {"agree": 2, "disagree": 0, "too_close_to_tell": 1}, "mean_difference": 0.253, "mean_absolute_difference_as_percent_of_the_mean_size": 0.1, "mean_absolute_difference_in_changes_between_members_as_percent_of_their_mean_size": 12.3}}}, {"quantity": "shift from free Ru(dmbd)(CO)3's C bonded to O and Ru, in eV", "methods_and_checks": ["Plane-wave PAW DFT in VASP 6.6.1, as the difference of total energies with and without a core hole, corrected on a surface for the hole's periodic images. Each functional takes the same structure, which r²SCAN+rVV10 in our DFT code relaxed, mostly from a learned potential's proposal. Each element's binding energies are tied to one measured line, so the functionals' agreement on their size shows little, and it's their changes between members that test them. The runs have a frozen core, and on our test molecules r²SCAN's 2p shifts of Al, Si, P and S were on average 6 to 7% larger than all-electron PySCF's, by up to 0.6 eV, and some metals' were off by as large a share or more. A small shift whose initial- and final-state parts nearly cancel can be off by a larger one. A member with unlike atoms of an element gives the sort that its note names. Unless the quantity names an element, that atom can be of another element from one member to the next, as the one that binds comes first. Outside metals each face has its own zero, its vacuum level, so a change of binding energy between faces includes that of their potentials, and spectra wouldn't show it as it stands. Members can differ in their site and coverage, and their own records have the known errors."], "members": [{"member": "bare Mo(110)", "note": "1s of C in Ru(dmbd)(CO)3, bonded to O and Ru, and to 3 Mo of the surface; counted from free Ru(dmbd)(CO)3's C bonded to O and Ru; its sort is unchecked against measurements", "r²SCAN": -3.68, "RPBE": -3.48, "PBEsol": -3.28}, {"member": "bare Ru(0001)", "note": "1s of C in Ru(dmbd)(CO)3, bonded to O and Ru, and to 3 Ru of the surface; counted from free Ru(dmbd)(CO)3's C bonded to O and Ru; its sort is unchecked against measurements", "r²SCAN": -2.61, "RPBE": -2.48, "PBEsol": -2.27}, {"member": "bare W(110)", "note": "1s of C in Ru(dmbd)(CO)3, bonded to O and Ru, and to 3 W of the surface; counted from free Ru(dmbd)(CO)3's C bonded to O and Ru; its sort is unchecked against measurements", "r²SCAN": -3.36, "RPBE": -3.22, "PBEsol": -3.08}], "agreement": {"margin": 0.1, "all methods": {"on_each_member's_sign": {"agree": 3, "disagree": 0}, "on_each_pair's_order": {"agree": 3, "disagree": 0}}, "RPBE against r²SCAN": {"on_each_member's_sign": {"agree": 3, "disagree": 0}, "on_each_pair's_order": {"agree": 3, "disagree": 0}, "mean_difference": 0.157, "mean_absolute_difference_as_percent_of_the_mean_size": 4.9, "mean_absolute_difference_in_changes_between_members_as_percent_of_their_mean_size": 6.5}, "PBEsol against r²SCAN": {"on_each_member's_sign": {"agree": 3, "disagree": 0}, "on_each_pair's_order": {"agree": 3, "disagree": 0}, "mean_difference": 0.34, "mean_absolute_difference_as_percent_of_the_mean_size": 10.6, "mean_absolute_difference_in_changes_between_members_as_percent_of_their_mean_size": 11.2}}}, {"quantity": "shift from free Ru(dmbd)(CO)3's C bonded to 2 H, C and Ru, in eV", "methods_and_checks": ["Plane-wave PAW DFT in VASP 6.6.1, as the difference of total energies with and without a core hole, corrected on a surface for the hole's periodic images. Each functional takes the same structure, which r²SCAN+rVV10 in our DFT code relaxed, mostly from a learned potential's proposal. Each element's binding energies are tied to one measured line, so the functionals' agreement on their size shows little, and it's their changes between members that test them. The runs have a frozen core, and on our test molecules r²SCAN's 2p shifts of Al, Si, P and S were on average 6 to 7% larger than all-electron PySCF's, by up to 0.6 eV, and some metals' were off by as large a share or more. A small shift whose initial- and final-state parts nearly cancel can be off by a larger one. A member with unlike atoms of an element gives the sort that its note names. Unless the quantity names an element, that atom can be of another element from one member to the next, as the one that binds comes first. Outside metals each face has its own zero, its vacuum level, so a change of binding energy between faces includes that of their potentials, and spectra wouldn't show it as it stands. Members can differ in their site and coverage, and their own records have the known errors."], "members": [{"member": "bare Mo(110)", "note": "1s of C in Ru(dmbd)(CO)3, bonded to 2 H, C and Ru; counted from free Ru(dmbd)(CO)3's C bonded to 2 H, C and Ru; its sort is unchecked against measurements", "r²SCAN": -1.51, "RPBE": -1.57, "PBEsol": -1.4}, {"member": "bare Ru(0001)", "note": "1s of C in Ru(dmbd)(CO)3, bonded to 2 H, C and Ru; counted from free Ru(dmbd)(CO)3's C bonded to 2 H, C and Ru; its own record has a doubt; its sort is unchecked against measurements", "r²SCAN": -1.1, "RPBE": -1.14, "PBEsol": -0.97}, {"member": "bare W(110)", "note": "1s of C in Ru(dmbd)(CO)3, bonded to 2 H, C and Ru; counted from free Ru(dmbd)(CO)3's C bonded to 2 H, C and Ru; its sort is unchecked against measurements", "r²SCAN": -1.23, "RPBE": -1.34, "PBEsol": -1.23}], "agreement": {"margin": 0.1, "all methods": {"on_each_member's_sign": {"agree": 3, "disagree": 0}, "on_each_pair's_order": {"agree": 3, "disagree": 0}}, "RPBE against r²SCAN": {"on_each_member's_sign": {"agree": 3, "disagree": 0}, "on_each_pair's_order": {"agree": 3, "disagree": 0}, "mean_difference": -0.07, "mean_absolute_difference_as_percent_of_the_mean_size": 5.5, "mean_absolute_difference_in_changes_between_members_as_percent_of_their_mean_size": 17.1}, "PBEsol against r²SCAN": {"on_each_member's_sign": {"agree": 3, "disagree": 0}, "on_each_pair's_order": {"agree": 3, "disagree": 0}, "mean_difference": 0.08, "mean_absolute_difference_as_percent_of_the_mean_size": 6.3, "mean_absolute_difference_in_changes_between_members_as_percent_of_their_mean_size": 31.7}}}, {"quantity": "shift from free Ru(dmbd)(CO)3's C bonded to 3 C and Ru, in eV", "methods_and_checks": ["Plane-wave PAW DFT in VASP 6.6.1, as the difference of total energies with and without a core hole, corrected on a surface for the hole's periodic images. Each functional takes the same structure, which r²SCAN+rVV10 in our DFT code relaxed, mostly from a learned potential's proposal. Each element's binding energies are tied to one measured line, so the functionals' agreement on their size shows little, and it's their changes between members that test them. The runs have a frozen core, and on our test molecules r²SCAN's 2p shifts of Al, Si, P and S were on average 6 to 7% larger than all-electron PySCF's, by up to 0.6 eV, and some metals' were off by as large a share or more. A small shift whose initial- and final-state parts nearly cancel can be off by a larger one. A member with unlike atoms of an element gives the sort that its note names. Unless the quantity names an element, that atom can be of another element from one member to the next, as the one that binds comes first. Outside metals each face has its own zero, its vacuum level, so a change of binding energy between faces includes that of their potentials, and spectra wouldn't show it as it stands. Members can differ in their site and coverage, and their own records have the known errors."], "members": [{"member": "bare Mo(110)", "note": "1s of C in Ru(dmbd)(CO)3, bonded to 3 C and Ru; counted from free Ru(dmbd)(CO)3's C bonded to 3 C and Ru; its own record has a doubt; its sort is unchecked against measurements", "r²SCAN": -1.46, "RPBE": -1.53, "PBEsol": -1.36}, {"member": "bare Ru(0001)", "note": "1s of C in Ru(dmbd)(CO)3, bonded to 3 C and Ru; counted from free Ru(dmbd)(CO)3's C bonded to 3 C and Ru; its own record has a doubt; its sort is unchecked against measurements", "r²SCAN": -1.17, "RPBE": -1.22, "PBEsol": -1.05}, {"member": "bare W(110)", "note": "1s of C in Ru(dmbd)(CO)3, bonded to 3 C and Ru; counted from free Ru(dmbd)(CO)3's C bonded to 3 C and Ru; its own record has a doubt; its sort is unchecked against measurements", "r²SCAN": -1.15, "RPBE": -1.25, "PBEsol": -1.14}], "agreement": {"margin": 0.1, "all methods": {"on_each_member's_sign": {"agree": 3, "disagree": 0}, "on_each_pair's_order": {"agree": 2, "disagree": 0, "too_close_to_tell": 1}}, "RPBE against r²SCAN": {"on_each_member's_sign": {"agree": 3, "disagree": 0}, "on_each_pair's_order": {"agree": 2, "disagree": 0, "too_close_to_tell": 1}, "mean_difference": -0.0733, "mean_absolute_difference_as_percent_of_the_mean_size": 5.8, "mean_absolute_difference_in_changes_between_members_as_percent_of_their_mean_size": 16.1}, "PBEsol against r²SCAN": {"on_each_member's_sign": {"agree": 3, "disagree": 0}, "on_each_pair's_order": {"agree": 2, "disagree": 0, "too_close_to_tell": 1}, "mean_difference": 0.0767, "mean_absolute_difference_as_percent_of_the_mean_size": 6.1, "mean_absolute_difference_in_changes_between_members_as_percent_of_their_mean_size": 35.5}}}, {"quantity": "shift from free Ru(dmbd)(CO)3's C bonded to 3 H and C, in eV", "methods_and_checks": ["Plane-wave PAW DFT in VASP 6.6.1, as the difference of total energies with and without a core hole, corrected on a surface for the hole's periodic images. Each functional takes the same structure, which r²SCAN+rVV10 in our DFT code relaxed, mostly from a learned potential's proposal. Each element's binding energies are tied to one measured line, so the functionals' agreement on their size shows little, and it's their changes between members that test them. The runs have a frozen core, and on our test molecules r²SCAN's 2p shifts of Al, Si, P and S were on average 6 to 7% larger than all-electron PySCF's, by up to 0.6 eV, and some metals' were off by as large a share or more. A small shift whose initial- and final-state parts nearly cancel can be off by a larger one. A member with unlike atoms of an element gives the sort that its note names. Unless the quantity names an element, that atom can be of another element from one member to the next, as the one that binds comes first. Outside metals each face has its own zero, its vacuum level, so a change of binding energy between faces includes that of their potentials, and spectra wouldn't show it as it stands. Members can differ in their site and coverage, and their own records have the known errors."], "members": [{"member": "bare Mo(110)", "note": "1s of C in Ru(dmbd)(CO)3, bonded to 3 H and C; counted from free Ru(dmbd)(CO)3's C bonded to 3 H and C; its own record has a doubt; its sort is unchecked against measurements", "r²SCAN": -1.21, "RPBE": -1.26, "PBEsol": -1.12}, {"member": "bare Ru(0001)", "note": "1s of C in Ru(dmbd)(CO)3, bonded to 3 H and C; counted from free Ru(dmbd)(CO)3's C bonded to 3 H and C; its own record has a doubt; its sort is unchecked against measurements. With a hole in every cell the work function is under 2 eV, so the species probably draws too many electrons.", "r²SCAN": -0.91, "RPBE": -0.93, "PBEsol": -0.79}, {"member": "bare W(110)", "note": "1s of C in Ru(dmbd)(CO)3, bonded to 3 H and C; counted from free Ru(dmbd)(CO)3's C bonded to 3 H and C; its own record has a doubt; its sort is unchecked against measurements", "r²SCAN": -0.96, "RPBE": -1.04, "PBEsol": -0.95}], "agreement": {"margin": 0.1, "all methods": {"on_each_member's_sign": {"agree": 3, "disagree": 0}, "on_each_pair's_order": {"agree": 2, "disagree": 0, "too_close_to_tell": 1}}, "RPBE against r²SCAN": {"on_each_member's_sign": {"agree": 3, "disagree": 0}, "on_each_pair's_order": {"agree": 2, "disagree": 0, "too_close_to_tell": 1}, "mean_difference": -0.05, "mean_absolute_difference_as_percent_of_the_mean_size": 4.9, "mean_absolute_difference_in_changes_between_members_as_percent_of_their_mean_size": 20.0}, "PBEsol against r²SCAN": {"on_each_member's_sign": {"agree": 3, "disagree": 0}, "on_each_pair's_order": {"agree": 2, "disagree": 0, "too_close_to_tell": 1}, "mean_difference": 0.0733, "mean_absolute_difference_as_percent_of_the_mean_size": 7.1, "mean_absolute_difference_in_changes_between_members_as_percent_of_their_mean_size": 36.7}}}, {"quantity": "shift from the substrate's own line, of a surface atom that the species has changed, in eV", "methods_and_checks": ["Plane-wave PAW DFT in VASP 6.6.1, as the difference of total energies with and without a core hole, corrected on a surface for the hole's periodic images. Each functional takes the same structure, which r²SCAN+rVV10 in our DFT code relaxed, mostly from a learned potential's proposal. Each element's binding energies are tied to one measured line, so the functionals' agreement on their size shows little, and it's their changes between members that test them. The runs have a frozen core, and on our test molecules r²SCAN's 2p shifts of Al, Si, P and S were on average 6 to 7% larger than all-electron PySCF's, by up to 0.6 eV, and some metals' were off by as large a share or more. A small shift whose initial- and final-state parts nearly cancel can be off by a larger one. A member with unlike atoms of an element gives the sort that its note names. Unless the quantity names an element, that atom can be of another element from one member to the next, as the one that binds comes first. Outside metals each face has its own zero, its vacuum level, so a change of binding energy between faces includes that of their potentials, and spectra wouldn't show it as it stands. Members can differ in their site and coverage, and their own records have the known errors."], "members": [{"member": "bare Mo(110)", "note": "3d5/2 of surface Mo bonded to 10 Mo, and to O and C of the species; its sort is unchecked against measurements", "r²SCAN": -0.04, "RPBE": -0.06, "PBEsol": -0.06}, {"member": "bare Ru(0001)", "note": "3d5/2 of surface Ru bonded to 9 Ru, and to O and C of the species; its sort is unchecked against measurements", "r²SCAN": -0.05, "RPBE": -0.05, "PBEsol": -0.04}, {"member": "bare W(110)", "note": "4f7/2 of surface W bonded to 10 W, and to O and C of the species; its sort is unchecked against measurements", "r²SCAN": -0.01, "RPBE": -0.02, "PBEsol": -0.01}], "agreement": {"margin": 0.1, "all methods": {"on_each_member's_sign": {"agree": 0, "disagree": 0, "too_close_to_tell": 3}, "on_each_pair's_order": {"agree": 0, "disagree": 0, "too_close_to_tell": 3}}, "RPBE against r²SCAN": {"on_each_member's_sign": {"agree": 0, "disagree": 0, "too_close_to_tell": 3}, "on_each_pair's_order": {"agree": 0, "disagree": 0, "too_close_to_tell": 3}, "mean_difference": -0.01, "mean_absolute_difference_as_percent_of_the_mean_size": null, "mean_absolute_difference_in_changes_between_members_as_percent_of_their_mean_size": null}, "PBEsol against r²SCAN": {"on_each_member's_sign": {"agree": 0, "disagree": 0, "too_close_to_tell": 3}, "on_each_pair's_order": {"agree": 0, "disagree": 0, "too_close_to_tell": 3}, "mean_difference": -0.00333, "mean_absolute_difference_as_percent_of_the_mean_size": null, "mean_absolute_difference_in_changes_between_members_as_percent_of_their_mean_size": null}}}]}